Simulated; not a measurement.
{"formula": "C12H16K2N12O16Zn", "space_group": "C2/m", "property": "large polarons", "method": {"name": "r²SCAN+rVV10, by Fröhlich's model and Feynman's solution of it, from the band masses, the Born charges and the vibrations at Γ, with the response to a field in r²SCAN", "program": "dft", "known_error": "In our tests on six simple semiconductors and halides, the electrons' coupling lay within 20% of the value that follows from measurements in five (listed by Devreese, arXiv:cond-mat/0004497) and was half of it in CuCl (whose measured phonon we took from memory), and holes, edges of d or f bands and compounds of Pb, Bi or Po weren't tested."}, "notes": ["Masses are in electron masses, at the polar phonons' energy from each band edge, and α is the Fröhlich coupling. The model leaves out short-range forces, which can trap a carrier whatever its α.", "Here k is in the reciprocal vectors of the cell that is given.", "The remaining notes are on the crystal's structure and ground state.", "The gap in r²SCAN+rVV10 is typically 20 to 30% too narrow, by our tests."], "values": {"electron_frohlich_coupling": 6.4, "electron_polaron_binding_meV": null, "electron_polaron_mass_m_e": null, "hole_frohlich_coupling": null, "hole_polaron_binding_meV": null, "hole_polaron_mass_m_e": null, "mean_longitudinal_polar_phonon_meV": 52}, "structure": {"cell": {"a": 11.671, "b": 15.881, "c": 6.767, "beta": 117.34}, "sites": [["K", "4i", 0.3541, 0, 0.1302], ["Zn", "2a", 0, 0, 0], ["C", "4g", 0, 0.3153, 0], ["C", "4h", 0, 0.3179, 0.5], ["C", "8j", 0.1021, 0.1841, 0.5092], ["C", "8j", 0.1042, 0.1808, 0.0151], ["O", "4g", 0, 0.3924, 0], ["O", "4h", 0, 0.3949, 0.5], ["O", "4i", 0.0921, 0, 0.7892], ["O", "4i", 0.1777, 0, 0.2976], ["O", "8j", 0.1983, 0.1474, 0.516], ["O", "8j", 0.2026, 0.1459, 0.0296], ["N", "4g", 0, 0.1376, 0], ["N", "4h", 0, 0.1413, 0.5], ["N", "8j", 0.1011, 0.2709, 0.5109], ["N", "8j", 0.1011, 0.2681, 0.0128], ["H", "8j", 0.0625, 0.0493, 0.6906], ["H", "8j", 0.1787, 0.2996, 0.0134], ["H", "8j", 0.1783, 0.3027, 0.5101], ["H", "8j", 0.1865, 0.0498, 0.3898]], "relaxed_in": "r²SCAN+rVV10", "starting_structure": "a measured one from the Crystallography Open Database"}, "ground_state": {"method": "r²SCAN+rVV10", "program": "dft", "energy_above_hull_meV_per_atom": 0, "magnetic_order": "none"}, "notes_on_the_results": {"notes": ["ε∞ is 2.63 and ε₀ is 4.97, and 1/ε∞ − 1/ε₀, as a mean over directions, is 0.180. The longitudinal polar modes that screen most lie between 13 and 221 meV. One mean stands for them only roughly.", "Electrons, at the zone-boundary point k = (0, 1, 0): the conductivity mass is 3.1, and α uses ⟨√m⟩² = 3.5. Summed over the polar modes, α is 6.40, and with a mean phonon of 51 meV the length √(ħ/2mω) is 4.6 Å. The polaron is bound by 369 meV, and its mass is 51. With the band's anisotropy, the coupling adds to the polaron's mass, to first order, as α = 8.74 would in a round band. By direction and band, the masses run from about 1.1 to 17 or more, so one mass stands for them only roughly. The polaron's binding and mass count as no value, since so strongly coupled a carrier may well trap itself and hop, which a large polaron's model doesn't describe.", "Holes, at a point near k = (0.49, 0, 0.08): the conductivity mass is 11, and α uses ⟨√m⟩² = 7.7. Summed over the polar modes, α is 9.62, and with a mean phonon of 51 meV the length √(ħ/2mω) is 3.1 Å. The polaron is bound by 646 meV, and its mass is 1000. By direction and band, the masses run from about 3.7 to 16 or more, so one mass stands for them only roughly. The polaron's binding and mass are unsure, since so strongly coupled a carrier may well trap itself and hop, which a large polaron's model doesn't describe. Many carriers would lie further from the edge than the band was followed, so the conductivity mass and the polaron's mass are rough. None of these numbers for the holes counts as a value, since in r²SCAN+rVV10 another valley at a point near k = (0, 0.57, 0.5), or a flat stretch of the band, lies within 0.05 eV of their edge, and the model leaves that out.", "Each band within 0.12 eV of an edge is calculated out to 0.4 Å⁻¹ from it, and interpolated smoothly between the calculated directions. The conductivity mass is from the carriers' mean squared speed in those bands, by Boltzmann's weights. Their kT is set to two fifths of the phonons' energy, so that a parabolic band's current would be carried at that energy.", "For the coupling and the range of masses, a band is taken as a parabola in each direction, which understates α and the polaron's mass where it flattens further out. Where it doesn't reach the phonons' energy, the parabola is fitted where it comes nearest to that, and is rough. In the coupling, a split-off band counts by its Boltzmann factor at 300 K, or is left out if it's over 0.04 eV away and flat in some direction. A polaron's mass is the conductivity mass times the factor that Feynman's whole solution gives for the ellipsoid that best fits its band."]}, "run_times": {"this_property": ["r²SCAN+rVV10 finite-difference Γ-point phonons with their ground state (59 atoms, 24 k-points): 21 min on 16 vCPUs (Intel Xeon).", "r²SCAN DFPT permittivity and Born charges with their ground state (59 atoms, 24 k-points, further k-points of its own for the field's response): 25 s on 16 vCPUs (Intel Xeon).", "r²SCAN+rVV10 single point with band energies, 6 runs (59 atoms, 24 k-points): from 7 s (bands at 8 k-points) to 46 s (bands at 105 k-points) on 16 vCPUs, summing to 2.3 min.", "Together these used 6.4 vCPU-hours."]}}